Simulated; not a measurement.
{"formula": "TlI", "space_group": "Cmcm", "property": "band gap", "method": {"name": "HSE06, without phonons or spin–orbit coupling, but for the values that name the coupling", "program": "dft", "known_error": "In our tests on ten halides of Tl or Pb, HSE06 without spin–orbit coupling missed the measured gap by 0.3 eV on average, either way."}, "notes": ["HSE06's band edges were sought on its k-mesh, at points where the ground state's bands lie at or near their edges, and where its own levels pointed to a narrower gap. So a place that symmetry doesn't fix is usually taken from those bands, and is only rough.", "The change that spin–orbit coupling makes to the gap is from HSE06 made self-consistent with it.", "In our tests on five halides of Tl or Pb, HSE06's gap with the coupling was 0.4 to 1.0 eV narrower than the measured one.", "Coordinates of k are in the reciprocal axes of the conventional cell."], "structure": {"cell": {"a": 4.598, "b": 12.843, "c": 5.174}, "sites": [["Tl", "4c", 0, 0.1041, 0.25], ["I", "4c", 0, 0.3625, 0.25]], "relaxed_in": "r²SCAN+rVV10", "starting_structure": "a measured one from the Crystallography Open Database"}, "values": {"band_gap_eV": 2.62, "gap_type": "direct", "valence_top_at": "near k = (0, 0.99, 0.39)", "conduction_bottom_at": "near k = (0, 0.99, 0.39)", "least_direct_gap_eV": 2.62, "band_gap_with_spin_orbit_eV": 2.15, "gap_type_with_spin_orbit": "indirect", "least_direct_gap_with_spin_orbit_eV": 2.28}, "measured": ["The measured band gap is 2.87 eV, as the lowest exciton, at 2 K, from reflection spectra, on a single crystal, taken here to be of the form with space group Cmcm (Ohno et al., Journal of the Physical Society of Japan, 1986).", "A measured gap includes the effects of vibrations and of spin–orbit coupling, which usually narrow it, and an optical one is lower again by the exciton's binding. Where the gap is indirect, a value that isn't said to be direct or indirect may be the lowest direct gap.", "Measured: band gap 2.8 eV.", "Measured: band gap 2.79 eV."], "ground_state": {"method": "r²SCAN+rVV10", "program": "dft", "energy_above_hull_meV_per_atom": 0, "band_gap_eV": 2.4, "band_gap_with_spin_orbit_eV": 1.87, "magnetic_order": "none"}, "run_times": {"this_property": ["HSE06 single point with band energies, 2 runs (4 atoms): 9 s (36 k-points, bands at 3 k-points) and 12 s (75 k-points, bands at 9 k-points) on 16 vCPUs (AMD EPYC).", "HSE06+SOC single point with band energies (4 atoms, 36 k-points, bands at 3 k-points): 34 s on 16 vCPUs (AMD EPYC).", "Together these used 15 vCPU-minutes."]}}